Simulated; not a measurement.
{"material": "amorphous As₂₂Te₆₆Se₁₂", "family": "selector and phase-change alloys", "design": {"base": "Te", "second": "As", "second_percent": 22, "third": "Se", "third_percent": 12, "fourth": null, "fourth_percent": 0}, "nominal_atomic_percent": {"As": 22.0, "Se": 12.0, "Te": 66.0}, "method": "One cell of this glass, which learned potentials quenched from the melt and DFT then relaxed. One cell's values scatter about the glass's. The melts were cooled under a load, which was chosen to bring six trial glasses near their measured densities. So fast a quench leaves more disorder than a real glass has, and the composition may really crystallise or unmix. VASP then calculated the cells in r²SCAN+rVV10 at one k-point, without spin. A learned potential proposes how the ions follow a strain or a field, and directions in which it slides are pinned. That can leave one cell's modulus a fifth too high. The moduli are Voigt's averages, an upper bound. Neighbours are counted within 0.4 Å of the sum of their covalent radii but not across four-membered rings, and their means are over the atoms. The mean bond length averages each kind of bond's median. The formation energy is from the elements' crystals and molecules, with no correction. The electrons' responses are plain r²SCAN's. The spectrum is of independent electrons on a finer mesh, with the empty bands raised by HSE06's shift. Tauc's line is fitted where α is 100,000 to 400,000 per cm. The index is at 1550 nm, from that spectrum alone. The index leaves out the defects' absorption, below the Tauc gap or under 0.25 eV in r²SCAN. A nearly gapless cell's index can be a fifth from the others'.", "check_against_measurements": {"summary": "Against measurements on chalcogenide films and glasses, this method's mean error, and its root-mean-square error in a change, were: density 3% low and 4% (32 cases, and 1 with no value); Young's modulus 14% low and 20% (32 cases); index 7% high and 11% (18 cases); dielectric constant κ 4% high and 24% (8 cases, and 2 with no value); Tauc gap 22% low and 29% (27 cases). Over amorphous materials of all sorts, they were 1% high and 2% for 50 bond lengths, and 1% high and 13% for 53 coordination numbers. Between like materials the Tauc gap did no better than predicting no change. There were too few cases to judge dielectric constant κ. No formation energy or thermal conductivity was compared.", "properties": {"density": {"bar": "met", "least_change_taken_as_resolved": "10%"}, "Young's modulus": {"bar": "missed, with an error in a change of 20%, against a bar of 13% and 44% for predicting no change", "least_change_taken_as_resolved": "22%"}, "refractive index": {"bar": "missed, with an error in a change of 11%, against a bar of 3.5% and 22% for predicting no change", "least_change_taken_as_resolved": "13%"}, "mean bond length": {"bar": "missed, with an error in a change of 2.7% among films, against a bar of 2% and 22% for predicting no change", "least_change_taken_as_resolved": "4%"}, "mean coordination number": {"bar": "missed, with an error in a change of 13% (15% among films), against a bar of 10% and 69% for predicting no change", "least_change_taken_as_resolved": "17%"}}, "failed": {"Tauc gap, between like materials": "an error in a change of 29%, against a bar of 9% and 24% for predicting no change"}}, "atoms_in_the_cell": {"As": 22, "Se": 12, "Te": 66}, "density_g_per_cm3": 5.397, "youngs_modulus_gpa": 18.133, "mean_coordination": 2.36, "mean_bond_length_angstrom": 2.696, "formation_energy_ev_per_atom": 0.102, "refractive_index": 4.315, "tauc_gap_ev": 0.465, "bulk_modulus_gpa": 15.708, "shear_modulus_gpa": 6.934, "hse06_gap_between_levels_at_gamma_ev": 0.324, "failures": ["It gave no response to a field. Its gap in r²SCAN is under 0.25 eV, which is too narrow for a finite field."], "structure_from_the_learned_potential": {"cubic_cell_side_angstrom": 14.86, "positions_angstrom": {"As": [[3.374, 3.292, 13.158], [6.106, 1.714, 12.278], [2.264, 7.671, 12.285], [8.413, 3.677, 3.476], [11.828, 14.0, 13.035], [0.214, 11.48, 10.318], [13.231, 13.183, 7.545], [4.347, 7.925, 4.369], [13.956, 10.389, 3.723], [10.404, 0.128, 1.47], [6.315, 8.78, 11.967], [3.698, 11.146, 7.904], [11.815, 4.136, 3.027], [0.731, 0.017, 9.829], [2.606, 10.325, 14.708], [5.383, 2.803, 8.842], [4.868, 8.684, 2.02], [7.136, 11.004, 6.354], [4.0, 14.44, 8.497], [13.563, 13.416, 9.942], [8.017, 9.987, 4.267], [8.295, 9.348, 0.647]], "Se": [[11.098, 0.662, 3.65], [6.795, 10.221, 13.844], [1.461, 8.12, 14.475], [13.709, 12.718, 3.937], [2.04, 12.954, 10.759], [4.823, 11.283, 5.732], [7.128, 1.715, 10.106], [3.327, 1.674, 9.548], [10.352, 3.943, 4.908], [7.919, 1.353, 4.016], [9.713, 3.359, 1.491], [10.139, 8.548, 14.153]], "Te": [[7.318, 3.472, 13.859], [5.545, 1.991, 1.091], [10.641, 10.148, 5.582], [10.699, 13.933, 7.537], [9.06, 5.105, 12.165], [5.486, 5.52, 10.485], [1.819, 7.529, 3.647], [4.279, 12.862, 0.751], [0.057, 1.332, 4.172], [14.609, 4.895, 9.102], [8.6, 7.723, 11.015], [11.344, 6.737, 2.784], [3.214, 10.131, 12.076], [12.835, 10.481, 7.471], [5.31, 6.591, 13.056], [7.919, 13.107, 4.993], [9.942, 12.331, 1.597], [5.354, 13.013, 12.03], [11.334, 7.11, 6.669], [0.029, 1.048, 12.232], [2.5, 13.572, 2.701], [10.257, 1.348, 12.858], [5.986, 0.795, 7.034], [0.049, 4.07, 0.594], [9.945, 12.186, 13.657], [9.874, 13.692, 10.163], [0.79, 12.27, 14.443], [14.002, 7.141, 5.832], [13.91, 11.074, 12.763], [14.023, 4.52, 4.875], [11.867, 9.862, 9.971], [12.792, 4.359, 11.764], [2.025, 14.076, 6.825], [2.5, 0.752, 13.497], [12.11, 1.724, 10.228], [12.43, 2.99, 14.255], [2.156, 1.996, 5.868], [14.788, 7.761, 10.634], [2.702, 5.078, 9.751], [7.633, 4.638, 7.243], [10.975, 12.856, 4.54], [6.332, 11.911, 9.699], [3.812, 4.066, 0.74], [14.028, 2.279, 8.222], [7.545, 14.478, 13.054], [9.117, 10.977, 10.007], [2.263, 4.554, 4.131], [4.525, 8.838, 8.894], [2.14, 7.597, 8.033], [6.079, 10.943, 2.565], [5.346, 1.579, 4.313], [6.968, 7.146, 1.395], [1.466, 10.258, 6.899], [9.941, 3.472, 8.64], [12.614, 10.011, 1.461], [1.374, 1.109, 1.65], [12.814, 14.53, 0.548], [13.64, 7.438, 1.396], [4.962, 5.369, 4.338], [11.17, 5.862, 9.151], [13.016, 7.092, 12.632], [1.177, 4.664, 12.964], [7.925, 7.345, 7.399], [10.017, 6.062, 14.848], [1.658, 10.31, 2.907], [7.798, 7.336, 4.522]]}}, "structure_relaxed_by_dft": {"cubic_cell_side_angstrom": 15.022, "positions_angstrom": {"As": [[3.469, 3.373, 13.153], [6.281, 1.504, 12.305], [2.136, 7.353, 12.112], [8.63, 3.656, 3.409], [11.966, 14.133, 13.47], [14.835, 11.354, 10.887], [13.518, 13.506, 8.039], [4.25, 8.176, 4.241], [13.51, 10.561, 4.052], [10.411, 0.056, 1.77], [6.586, 8.737, 11.814], [3.654, 11.449, 7.533], [12.184, 4.199, 3.034], [0.791, 14.736, 10.479], [2.944, 9.978, 14.374], [5.761, 3.195, 8.95], [4.748, 8.806, 1.827], [6.94, 10.91, 6.088], [4.377, 14.997, 8.685], [13.627, 13.512, 10.522], [8.116, 9.801, 4.168], [8.304, 9.516, 0.418]], "Se": [[10.982, 0.566, 3.994], [6.907, 10.294, 13.614], [1.707, 7.89, 14.431], [13.304, 12.83, 4.489], [1.897, 12.659, 11.057], [4.65, 11.387, 5.32], [7.53, 2.416, 10.448], [3.756, 1.98, 9.857], [10.559, 4.106, 4.835], [8.053, 1.352, 4.017], [10.006, 3.292, 1.491], [10.184, 8.532, 14.307]], "Te": [[7.95, 2.213, 14.299], [5.65, 2.251, 1.08], [10.275, 10.112, 5.691], [11.086, 14.618, 7.812], [8.898, 5.214, 12.463], [5.35, 5.897, 10.262], [1.701, 7.78, 3.525], [4.31, 12.991, 0.959], [0.324, 1.366, 4.395], [14.606, 5.17, 9.173], [8.936, 7.567, 11.068], [11.61, 6.75, 2.808], [3.145, 9.813, 11.749], [12.878, 10.948, 7.749], [5.543, 6.595, 12.948], [7.573, 13.27, 5.267], [10.034, 12.421, 1.955], [4.995, 12.855, 11.372], [11.376, 7.2, 6.858], [0.334, 0.725, 12.892], [3.003, 13.971, 3.218], [10.628, 1.381, 12.724], [6.33, 1.166, 7.13], [0.098, 4.062, 0.584], [10.043, 12.469, 14.02], [9.537, 13.955, 10.013], [1.12, 11.857, 14.871], [13.989, 7.272, 5.856], [13.977, 11.029, 13.416], [14.153, 4.623, 5.077], [11.917, 10.38, 10.248], [12.615, 4.41, 11.963], [2.417, 14.692, 7.018], [2.919, 0.811, 13.824], [12.764, 1.788, 10.259], [12.71, 2.809, 14.372], [2.361, 2.422, 5.975], [14.771, 7.896, 10.931], [2.662, 5.503, 9.163], [8.132, 4.299, 7.21], [10.474, 12.921, 4.893], [6.277, 11.745, 9.149], [4.043, 4.382, 0.487], [15.006, 2.48, 8.711], [7.141, 14.049, 12.645], [9.132, 11.216, 9.87], [2.164, 4.79, 3.93], [4.434, 9.127, 8.528], [1.962, 7.894, 7.823], [5.956, 11.152, 2.242], [5.525, 1.884, 4.496], [6.947, 7.353, 1.207], [1.166, 10.947, 6.474], [10.692, 3.13, 8.602], [12.383, 10.256, 1.678], [1.636, 1.095, 1.931], [12.866, 14.886, 0.81], [13.782, 7.775, 1.456], [4.807, 5.608, 4.464], [11.379, 5.726, 9.32], [13.287, 6.976, 13.058], [1.061, 4.412, 13.036], [7.96, 7.043, 7.364], [9.986, 6.061, 0.067], [1.346, 10.731, 3.668], [7.806, 7.221, 4.545]]}}, "run_times": ["melt and quench on a learned NEP in LAMMPS, and an anneal on PET-MAD-S 1.6, 6 runs (100 atoms): 614 to 1,063 s each on 4 vCPUs (AMD EPYC, Intel Xeon).", "r²SCAN+rVV10 relaxation in VASP, 6 runs (100 atoms): 1,153 to 2,859 s each on 16 vCPUs (AMD EPYC, Intel Xeon).", "r²SCAN response to a field in VASP, with no result, 3 runs: 90 to 26,843 s each on 16 vCPUs (AMD EPYC).", "r²SCAN+rVV10 elastic constants in VASP, 6 runs (100 atoms): 950 to 1,556 s each on 16 vCPUs (Intel Xeon).", "HSE06 levels in VASP, 4 runs (100 atoms): 170 to 393 s each on 16 vCPUs (AMD EPYC, Intel Xeon).", "r²SCAN optical spectrum in VASP, 4 runs (100 atoms): 504 to 924 s each on 16 vCPUs (AMD EPYC, Intel Xeon).", "r²SCAN response to a field in VASP (100 atoms): 2,109 s on 16 vCPUs (Intel Xeon).", "r²SCAN+rVV10 force constants in VASP (100 atoms): 930 s on 16 vCPUs (AMD EPYC)."]}